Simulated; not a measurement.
{"formula": "HfTi2CuN", "space_group": "P4/mmm", "property": "magnetic ground state among collinear orders", "method": {"name": "r²SCAN", "program": "dft", "known_error": "On metals with no moment on V to Ni or in an f shell in our tests, it told rightly whether a magnet has a net moment or is an antiferromagnet in 4 of 7, gave moments to 7 of 18 that have no magnetic order, and made weak magnets' moments several times too large. Its competing phases and elements may have used any of our builds. Put on one zero, their energies agreed within 0.13 meV per atom in nine of ten, but about one magnetic run in fifty ended in another state."}, "notes": ["The moments are spins alone, and a site's is that within a sphere whose radius is about 0.4 of its atom's shortest bond.", "The values with spin–orbit coupling rest on a further run, with no atom moved and the spins started along c. All the others leave it out."], "caution": "Some of these results are doubtful; see the notes after them.", "values": {"magnetic_order": "antiferromagnetic", "kind_of_order_is_decided_in_this_method": false, "net_moment_μB_per_formula_unit": 0.0, "site_moments_μB": {"Ti": [0.24, -0.24]}, "with_spin_orbit": {"sizes_of_spin_moments_μB": {"Ti": 0.18}}, "without_it_on_the_same_k_points": {"sizes_of_spin_moments_μB": {"Ti": 0.17}}, "list_of_orders": [{"order": "the ground state's order (spins opposed in none of the Ti–Ti pairs at 2.88 Å, none of the bridged Ti–Ti pairs at 4.07 Å and all of the Ti–Ti pairs at 4.36 Å)", "energy_meV_per_magnetic_atom": -4.4}, {"order": "spins opposed in half of the Ti–Ti pairs at 2.88 Å, all of the bridged Ti–Ti pairs at 4.07 Å and all of the Ti–Ti pairs at 4.36 Å", "energy_meV_per_magnetic_atom": -0.7}, {"order": "parallel spins", "energy_meV_per_magnetic_atom": 0}]}, "structure": {"cell": {"a": 4.063, "c": 4.366}, "sites": [["Hf", "1a", 0, 0, 0], ["Ti", "2e", 0, 0.5, 0.5], ["Cu", "1c", 0.5, 0.5, 0], ["N", "1b", 0, 0, 0.5]], "relaxed_in": "r²SCAN", "starting_structure": "a calculated one from the Alexandria database"}, "ground_state": {"method": "r²SCAN", "program": "dft", "energy_above_hull_meV_per_atom": 92}, "notes_on_the_results": {"notes": ["By their coarse meshes of k-points, the list's energies can be several meV off.", "The magnetic order is undecided, since the lowest states are too close to rank with confidence. The values are for one of them. Spins are parallel out to 4.06 Å, and opposed in all of the Ti–Ti pairs at 4.37 Å and in all at 5.23 Å. The spins form alternating (001) layers, 4.4 Å apart. The pairs that N bridges at over 140° are Ti–N–Ti at 4.06 Å (180°), all parallel. DFT often gives a metal weak moments that the real one lacks, so this one's may not be real.", "This is the lowest state found from seven collinear starts. The list's distances and energies, per Ti, are from rougher runs with fewer k-points, on the structure relaxed from parallel spins. With the two compared states relaxed and with the full k-points, this state lies 2.2 meV per Ti below the state without moments."]}}